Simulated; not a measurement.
{"formula": "Sc4CoIr2Zn", "space_group": "R-3m", "property": "Bader charges", "method": {"name": "r²SCAN, with Bader's analysis of the density", "program": "our DFT code", "known_error": "In our tests on over 100 crystals, our DFT code's and VASP's mean charges of an element differed by 0.01 e in the median, and by about 0.3 e at most, in perchlorates, where our DFT code's match a calculation with all the electrons."}, "notes": ["A Bader charge is not an oxidation state: in a salt it's usually smaller, and in an alloy it also counts how the atoms share the space.", "Our own script averages the atoms' charges, and gives any maximum of the density on a bond between two like atoms of a non-metal or metalloid to those atoms.", "Electrons between the atoms, as in an electride, count as an atom's unless the density has a maximum there.", "The values leave out spin–orbit coupling.", "The remaining notes are on the crystal's structure and ground state.", "r²SCAN puts the magnetic metals Cr, Fe and Co too low in energy beside many of their compounds, so one that has been made can seem unstable, most of all where that element is among its competing phases.", "r²SCAN can give a metal moments that are too large, or that the real one lacks, and can choose the wrong order."], "structure": {"cell": {"a": 4.559, "c": 22.362}, "sites": [["Sc", "6c", 0, 0, 0.1221], ["Sc", "6c", 0, 0, 0.3726], ["Co", "3a", 0, 0, 0], ["Ir", "6c", 0, 0, 0.2493], ["Zn", "3b", 0, 0, 0.5]], "relaxed_in": "r²SCAN", "starting_structure": "a calculated one from the Alexandria database"}, "values": {"mean_charges_e": {"Sc": 1.55, "Co": -0.85, "Ir": -2.37, "Zn": -0.63}, "mean_basin_volumes_Å3": {"Sc": 10.3, "Co": 18.0, "Ir": 28.4, "Zn": 18.0}}, "ground_state": {"method": "r²SCAN", "program": "our DFT code", "energy_above_hull_meV_per_atom": 8, "magnetic_order": "antiferromagnetic"}, "run_times": {"this_property": ["Our DFT code, r²SCAN single point with Bader charges (16 atoms, 432 k-points, spin-polarised): 41 s on 16 vCPUs (AMD EPYC)."]}}